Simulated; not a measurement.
{"film": "amorphous In–Ga oxide (In:Ga = 3:1)", "defect": "one added H", "method": "Plane-wave PAW DFT in VASP 6.6.1, with the potentials In_d, Ga_d_GW, Zn, O and H, at 450 eV, in a periodic amorphous cell of about 72 metal atoms, made self-consistent at the one k-point (¼, ¼, ¼). Each run begins with a rough one in PBEsol, which in a charged cell gives a BRMIX warning, as it starts from neutral atoms. Every run is a single point at a structure that r²SCAN relaxed in our DFT code, in a cell that a learned potential had quenched. A defect's structure is a minimum from a search about one site. It needn't be the lowest there, nor its charge the stable one. The cell has one defect for about 100 O, and a uniform background cancels any charge. Its O are matched to the perfect film's by the least movement, which also names any vacant site, and a distance from the defect is from the nearest of that site and its H. r²SCAN and LAK are meta-GGAs, and HSE06 is a screened hybrid. A quadrupole coupling, as NMR sees it, is C_Q = eQV_zz/h, where V_zz is the largest principal value in size of the electric field gradient at the nucleus, with the atoms at rest and no spin. η is that tensor's asymmetry, from 0 to 1, and near 1 the sign of C_Q means little. Q is 2.85783 for ²H, −25.58 for ¹⁷O, 772 for ¹¹⁵In, 107 for ⁷¹Ga and 122 for ⁶⁷Zn, in mb (Pyykkö, Mol. Phys. 116, 1328, 2018), the last good to 8%. The cores are frozen, so their polarisation is left out. The atoms described are any H, any hydroxyl's O, the nearest metal to any H on metal and, where electrons are trapped, the nearby metal or pair of metals whose spheres gain most s electrons in r²SCAN. Beside an H, those must also match the metals that hold the electrons in our DFT code. If that leaves no O or no metal, the most changed one is added, which is that within 4 Å whose 1s level the defect moves most, up or down. In, Ga and Zn count as bonded to O within 2.65, 2.35 and 2.5 Å, and to H within 2.45, 2.2 and 2.25, and H to O within 1.3.", "film's_making": "The film is modelled by 8 cubic, periodic and stoichiometric cells of 180 atoms, with no surface and no hydrogen of their own. A learned potential cooled each from a melt, at 10 K/ps from 1,900 to 700 K, at no pressure. r²SCAN relaxed the cells to zero pressure, though a cube keeps a shear stress of about 1 GPa, and aged them: it put a vacancy (neutral, and +2) or a proton at each O, or a hydride beside each metal atom, relaxed, undid that and relaxed again, and kept any form that was over 0.04 eV lower with no O–O or metal–metal bond. A wider search can still find lower ones. A sputtered or ALD film isn't made so, and its structure may differ.", "known_errors": "Against PySCF's r²SCAN with all electrons in 11 small molecules, the gradients at In, Ga and Zn were on average 10 to 12% too small with the usual potentials, and 2 to 4% with semicore ones, which free the next s and p shells. With either they were about 4% too small at O, and 3% too large at H. In four cells of amorphous InGaZnO₄, semicore potentials raised In's by 10%, Ga's by 9% and Zn's by 4%. No value here is corrected for that. In five defects' cells with the usual potentials, a cutoff of 600 eV or four k-points moved an element's in r²SCAN by under 1% on average. No larger cell was tried, and no second code has repeated a film.", "lab_check": "Against seven measured couplings of Zn, Ga and O in crystalline oxides and hydroxides, r²SCAN's median miss was 20%, which misses our bar of 15%, LAK's 20% and HSE06's 18%. r²SCAN's were 20 to 26% too small at three Ga, 43% at the one Zn, and up to 17% too large at three O. With semicore potentials, which we tried afterwards, its median miss was 18%. We found none at In or H, or in a film.", "series": "Quadrupole couplings: added H atoms in amorphous In–Ga oxide (In:Ga = 3:1)", "cell": {"name": "cell 1, site 102", "atoms_with_no_defect": "In54 Ga18 O108", "side_Å": 13.27, "film's_density_g/cm³": 6.51}, "charge": "+1", "hydrogen_is": "a hydroxyl", "atoms_within_4_Å_of_the_defect_or_described_below,_by_their_numbers_in_this_cell,_xyz_in_Å": "H 180: 0.00 0.00 0.00; O 178: 0.65 -0.53 -0.52; O 119: -1.73 0.04 0.77; In 52: -1.01 -1.81 -1.30; Ga 66: 1.78 0.86 -1.64; O 129: 0.18 1.83 -1.89; In 6: 1.92 -1.61 1.01; O 132: 0.25 2.61 0.94; In 32: -1.26 1.70 2.03; O 165: 0.24 -2.19 2.09; O 103: -1.98 -0.24 -2.33; O 139: 2.78 1.55 -0.15; Ga 61: -2.09 -1.39 1.99; O 167: -1.94 -2.58 0.38; O 127: 2.21 0.77 2.45; Ga 64: -0.77 0.97 -3.21; In 13: -3.33 0.62 -0.62; Ga 62: 2.03 2.55 1.47; O 138: -2.50 2.56 -0.10; O 88: 2.77 -0.57 -2.41; In 51: -0.75 3.57 -0.79; O 121: 3.71 -1.00 0.18; O 179: 0.23 -2.99 -2.51; O 102: -1.76 -0.17 3.50", "nuclei": [{"nucleus": "²H of atom 180", "is": "a hydroxyl's H", "neighbours_(and_how_many_O_each_metal_has)": "nearest O at 0.989 and 1.89 Å; its O has Ga at 2.12 Å (5 O), In at 2.23 Å (5 O), In at 2.25 Å (5 O)", "C_Q_MHz": {"r²SCAN": 0.229, "LAK": 0.228, "HSE06": 0.231}, "η": {"r²SCAN": 0.03, "LAK": 0.03, "HSE06": 0.03}}, {"nucleus": "¹⁷O of atom 178", "is": "a hydroxyl's O", "neighbours_(and_how_many_O_each_metal_has)": "Ga at 2.12 Å (5 O), In at 2.23 Å (5 O), In at 2.25 Å (5 O); H at 0.989 Å", "from_the_defect_Å": 0.99, "in_the_perfect_film": "Ga at 1.92 Å (5 O), In at 2.08 Å (5 O), In at 2.11 Å (5 O)", "moved_from_there_Å": 0.28, "in_the_perfect_film_in_r²SCAN": {"C_Q_MHz": 6.25, "η": 0.28}, "C_Q_MHz": {"r²SCAN": -4.2, "LAK": -4.54, "HSE06": -4.17}, "η": {"r²SCAN": 0.43, "LAK": 0.38, "HSE06": 0.44}}, {"nucleus": "¹¹⁵In of atom 52", "is": "the most changed metal within 4 Å", "neighbours": "O at 2.07, 2.10, 2.11, 2.19 and 2.23 Å; nearest metal In at 3.22 Å", "from_the_defect_Å": 2.44, "in_the_perfect_film": "O at 2.08, 2.09, 2.13, 2.17 and 2.29 Å; nearest metal In at 3.29 Å", "moved_from_there_Å": 0.16, "in_the_perfect_film_in_r²SCAN": {"C_Q_MHz": -139, "η": 0.56}, "C_Q_MHz": {"r²SCAN": -101, "LAK": -101, "HSE06": -106}, "η": {"r²SCAN": 0.71, "LAK": 0.72, "HSE06": 0.72}}], "other_atoms_within_4_Å": {"columns": "the atom (and its neighbours), its distance from the defect in Å, C_Q in MHz in the perfect film in r²SCAN, the same here in r²SCAN, LAK and HSE06, and η here in r²SCAN", "rows": ["O 119 (In2Ga) 1.89 3.83 2.74 2.58 2.88 0.60", "Ga 66 (5 O) 2.57 15.9 -16.6 -16.8 -17.3 0.26", "O 129 (InGa2) 2.64 6.25 6.24 5.88 6.46 0.38", "In 6 (5 O) 2.70 -286 -351 -350 -375 0.25", "O 132 (In2Ga) 2.78 5.21 5.03 4.64 5.31 0.38", "In 32 (6 O) 2.93 289 279 276 292 0.43", "O 165 (In3) 3.04 -3.90 -3.96 -3.74 -4.21 0.46", "O 103 (In3Ga) 3.07 0.97 1.07 0.98 1.17 0.24", "O 139 (Ga4) 3.19 2.63 2.76 2.65 2.82 0.43", "Ga 61 (5 O) 3.20 24.3 23.1 23.4 23.7 0.81", "O 167 (In3Ga) 3.25 -1.65 -1.91 -1.87 -1.94 0.68", "O 127 (Ga3) 3.38 3.25 3.27 3.07 3.44 0.11", "Ga 64 (4 O) 3.44 17.6 17.6 17.7 18.4 0.76", "In 13 (6 O) 3.45 153 155 153 165 0.14", "Ga 62 (5 O) 3.58 10.2 11.7 11.8 12.2 0.45", "O 138 (In4) 3.58 3.94 4.09 3.81 4.29 0.67", "O 88 (In2Ga, was In3Ga) 3.71 2.31 3.36 3.20 3.49 0.77", "In 51 (6 O) 3.73 -227 -239 -238 -253 0.51", "O 121 (In2Ga) 3.85 5.58 5.91 5.54 6.13 0.16", "O 179 (In4) 3.91 1.62 2.08 2.08 2.10 0.35", "O 102 (In2Ga2) 3.92 3.11 3.03 2.92 3.12 0.79"]}, "run_times": ["r²SCAN ground state, with core levels and field gradients, in VASP, 2 runs (180 to 181 atoms): 640 to 781 s each on 16 vCPUs (AMD EPYC, Intel Xeon).", "LAK ground state, with core levels and field gradients, in VASP (181 atoms): 967 s on 16 vCPUs (AMD EPYC).", "HSE06 ground state, with core levels and field gradients, in VASP (181 atoms): 2,533 s on 16 vCPUs (Intel Xeon)."]}